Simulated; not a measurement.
{"formula": "Mn3Fe2Sb(PO4)6", "space_group": "P1", "property": "band gap", "method": {"name": "HSE06, without phonons or spin–orbit coupling, but for the values that name the coupling", "program": "dft", "known_error": "In our tests on 44 magnetic insulators of 3d metals, HSE06 missed the measured gap, mostly an edge of absorption, by 0.7 eV on average, and was usually too wide."}, "notes": ["Whether the gap is direct is judged in the zone of the magnetic cell, which is twice as large as the crystal's primitive cell and folds its bands.", "That is with the moments along c, and is only an estimate, since a magnet's band edges may be other states in the two methods.", "The remaining notes are on the crystal's structure and ground state.", "r²SCAN+U can choose the wrong magnetic order, or give one to a crystal that really has none.", "With a U, an order of the d orbitals can distort a crystal far more than it really does."], "caution": "The crystal's structure or ground state is in some doubt; see the notes after the results.", "structure": {"cell": {"a": 8.243, "b": 8.51, "c": 8.594, "alpha": 60.61, "beta": 62.02, "gamma": 89.56}, "sites": [["Mn", "1a", 0, 0, 0], ["Mn", "1a", 0.1379, 0.7037, 0.5827], ["Mn", "1a", 0.5041, 0.5031, 0.9949], ["Fe", "1a", 0.0869, 0.3666, 0.266], ["Fe", "1a", 0.5713, 0.8548, 0.288], ["Sb", "1a", 0.6416, 0.2135, 0.5718], ["P", "1a", 0.3037, 0.3996, 0.5004], ["P", "1a", 0.3205, 0.8136, 0.7828], ["P", "1a", 0.3272, 0.1088, 0.0728], ["P", "1a", 0.8146, 0.6055, 0.4992], ["P", "1a", 0.821, 0.31, 0.0821], ["P", "1a", 0.8207, 0.8901, 0.794], ["O", "1a", 0.0003, 0.8546, 0.6672], ["O", "1a", 0.0065, 0.6667, 0.4668], ["O", "1a", 0.1385, 0.0341, 0.1085], ["O", "1a", 0.1438, 0.2482, 0.7143], ["O", "1a", 0.1468, 0.8605, 0.898], ["O", "1a", 0.2801, 0.413, 0.3283], ["O", "1a", 0.3104, 0.2804, 0.0921], ["O", "1a", 0.3161, 0.6247, 0.9545], ["O", "1a", 0.3319, 0.5959, 0.4674], ["O", "1a", 0.3337, 0.794, 0.6091], ["O", "1a", 0.3716, 0.9624, 0.2292], ["O", "1a", 0.4976, 0.1712, 0.8487], ["O", "1a", 0.5048, 0.367, 0.4572], ["O", "1a", 0.509, 0.9723, 0.6554], ["O", "1a", 0.6326, 0.3508, 0.1122], ["O", "1a", 0.6368, 0.7404, 0.9117], ["O", "1a", 0.644, 0.5353, 0.7128], ["O", "1a", 0.7851, 0.755, 0.3279], ["O", "1a", 0.8043, 0.1151, 0.1132], ["O", "1a", 0.8134, 0.9185, 0.9609], ["O", "1a", 0.8312, 0.0884, 0.6186], ["O", "1a", 0.8346, 0.2824, 0.2751], ["O", "1a", 0.8378, 0.4351, 0.4643], ["O", "1a", 0.9993, 0.4626, 0.8892]], "relaxed_in": "r²SCAN+U (U = 1.7 eV on Mn and 2.5 eV on Fe)", "starting_structure": "a calculated one from the Materials Project"}, "values": {"band_gap_eV": 1.67, "gap_type": "direct", "least_direct_gap_eV": 1.67, "band_gap_with_spin_orbit_eV": 1.67, "sizes_of_the_largest_moments_within_atomic_spheres_μB": {"Fe": 3.47, "Mn": 3.31}}, "ground_state": {"method": "r²SCAN+U", "program": "dft", "energy_above_hull_meV_per_atom": 67, "band_gap_eV": 0.78, "band_gap_with_spin_orbit_eV": 0.78, "magnetic_order": "antiferromagnetic"}, "notes_on_the_results": {"notes": ["Spin–orbit coupling doesn't change the gap in r²SCAN+U on this structure, and so is taken not to change HSE06's.", "The remaining notes are on the crystal's structure and ground state.", "The crystal's relaxation began in space group R3 with 36 atoms in the primitive cell, and didn't keep that symmetry."]}, "run_times": {"this_property": ["HSE06 single point with band energies (72 atoms, 6 k-points, bands at 6 k-points, spin-polarised): 2.7 min on 32 vCPUs (AMD EPYC)."]}}